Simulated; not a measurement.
{"formula": "Ag4P2S7", "space_group": "C2/c", "property": "point defect", "of": {"defect": "Cd on Ag's site", "site": ["Ag", "8f", 0.2421, 0.2084, 0.662]}, "method": {"name": "r²SCAN supercell at one k-point, searched from several starting structures in PBEsol, corrected for its size, and set against HSE06's band edges", "program": "VASP 6.6.1, with our DFT code for the band edges and the permittivity, and pydefect 0.10.1 for the correction"}, "notes": ["Only the nearest neighbours are listed, so longer bonds may be left out.", "The remaining notes are on the crystal's structure and ground state.", "r²SCAN puts Cu's and Ag's filled d levels too high, so such a compound's gap is typically 0.6 to 1.1 eV too narrow, and can close."], "caution": "Some of these results are doubtful; see the notes after them.", "structure": {"cell": {"a": 10.881, "b": 6.547, "c": 16.333, "beta": 106.73}, "sites": [["Ag", "8f", 0.0394, 0.2153, 0.0538], ["Ag", "8f", 0.2421, 0.2084, 0.662], ["P", "8f", 0.1088, 0.1779, 0.8567], ["S", "4e", 0, -0.0024, 0.25], ["S", "8f", 0.0047, 0.3654, 0.5993], ["S", "8f", 0.1731, 0.064, 0.4359], ["S", "8f", 0.2439, 0.1786, 0.1766]], "relaxed_in": "r²SCAN", "starting_structure": "a measured one from the Crystallography Open Database"}, "values": {"stable_charges": null, "transition_levels": null, "formation_energy_with_fermi_level_at_valence_band_top_eV": null, "formation_energy_with_fermi_level_in_mid_gap_eV": null}, "ground_state": {"method": "r²SCAN", "program": "our DFT code", "energy_above_hull_meV_per_atom": 0, "magnetic_order": "none"}, "notes_on_the_results": {"notes": ["Charges from +1 to −3 were calculated, in a supercell of 78 atoms whose images lie 10.9 Å apart. There, at one mean-value k-point, away from Γ, VASP relaxed 19 defect structures with PBEsol, and then, with r²SCAN, the best at each charge that the defect held. A relaxation stops, often at its first step in the second functional, once it is predicted to gain under 4 meV more in the first or 8 meV in the second, and that gain is counted. One that runs out of steps may have up to 50 meV left. The size correction (after Kumagai and Oba) uses a static permittivity of 8.6 to 11.7 by axis. Of two sites it is on the one that is lowest at a charge of +1, by 0.03 eV in PBEsol. Its other charges were started only there, and on another site its levels may differ.", "The band edges are HSE06's, by our DFT code, 2.9 eV apart. Aligned by the mean electrostatic potential, HSE06's valence-band top lies 0.48 eV below r²SCAN's, and its conduction-band bottom 0.23 eV above r²SCAN's, whose gap is 2.19 eV with the supercell's settings. Unless it is said below, a deep level stays put while those edges move, so its depth changes by that edge's shift.", "The defect's levels aren't settled, since at a charge of −3 the whole cell rearranged. Started from the same rearrangement, the perfect supercell gains nothing that matters in PBEsol, so the rearrangement is the defect's own, and reaches too far for this cell.", "The study goes on without counting those runs of the defect, so none of the numbers below is settled. That leaves no calculated state at a charge of −3, though one there may be stable. It may lie far lower, so any formation energy below may be far too high, and any charge beyond those that were calculated is a guess. As the Fermi level rises through the gap, the defect's charge goes from +1 to −1, then −2. (+1/−1) lies 1.75 eV above the valence-band top and 1.15 eV below the conduction-band bottom. It takes more than one electron at once (negative U), and there the charge 0 lies 0.23 eV higher. (−1/−2) lies 2.68 eV above the valence-band top and 0.23 eV below the conduction-band bottom. A missing state could only deepen the donor level.", "At a charge of +1, it has 4 S at 2.57 to 2.63 Å, where Ag had 4 S at 2.54 to 2.70 Å. At a charge of −1, it has 5 S at 2.54 to 2.89 Å, where Ag had 4 S at 2.54 to 2.70 Å, and one S atom has moved 0.9 Å towards the defect's site. At a charge of −2, with one unpaired electron and 79% of the atoms' spin on two P and three S, it has 5 S at 2.58 to 2.94 Å, where Ag had 4 S at 2.54 to 2.70 Å (of which 1 S is now 3.44 Å away), and lies 0.5 Å off the site, and 2 S atoms have moved 0.8 to 0.9 Å off their sites.", "Formation energy, not settled: 1.22 eV with the Fermi level in mid-gap (−0.23 eV at the valence-band top and 0.14 eV at the conduction-band bottom), under the conditions of growth that favour the defect most, with chemical potentials, counted from the elements at 0 K, of −1.91 eV for Cd and −0.44 eV for Ag, in equilibrium with elemental S, solid Ag₃PS₄ from the Materials Project and solid Ag₂CdP₂S₆ from OQMD. Where the energy is below zero, the defect would form until it had moved the Fermi level.", "At a charge of −1 the defect can capture a hole from the valence-band top, which frees 1.52 eV. Its luminescence isn't settled, since its levels aren't, so these numbers are only for information. The atoms then move, by 6.2 amu^½ Å in mass-weighted distance, and give 0.52 eV to phonons, so the emission peaks at 1.00 eV. Of that relaxation, 0.06 eV is the correction for the cell's size, mostly for the ions' polarisation beyond it. The motion and its forces are only those within the cell. By the forces that set off that motion, the phonons' mean energy is 28 meV, and so the Huang–Rhys factor is 18. That makes the band 0.29 eV wide at half its height in the cold, and 0.41 eV at 300 K. The two states' parabolas cross 0.48 eV up, which is the classical barrier to capture without light. Any error in HSE06's gap passes into these energies. This capture is at the level (0/−1), 1.52 eV above the valence-band top and 1.38 eV below the conduction-band bottom. That isn't among the levels above, since the state at a charge of 0 misses being stable by 0.23 eV where it comes nearest. In that state, with one unpaired electron and 49% of the atoms' spin on one P and one S, it has 5 S at 2.60 to 2.73 Å, where Ag had 4 S at 2.54 to 2.70 Å.", "At a charge of −3 at least one starting structure didn't settle, or rearranged the whole cell, and is left out. That near the conduction-band bottom, and at so high a charge, (−1/−2) may not lie in the gap at all, given the error of the correction for the cell's size.", "These further numbers aren't settled. A state at a charge of −3 isn't counted, since the whole cell rearranged. If it is counted, then by r²SCAN's own states, at +1, 0, −1, −2 and −3, (−1/−3) lies 0.52 eV below the conduction-band bottom."], "on_the_method": {"known_error": "Twenty donors' levels were 0.15 eV from measured ones on average, but the seven deeper than 0.1 eV were 0.4 off and the worst 1.4; formation energies were 0.5 eV off for Schottky and Frenkel pairs, nearly all in halides, and a like calculation of neutral oxygen vacancies was 0.8 eV off."}}, "run_times": {"this_property": ["Our DFT code, r²SCAN single point (26 atoms, 15 k-points): 15 s on 4 vCPUs (AMD EPYC).", "Our DFT code, HSE06 single point with band energies (26 atoms, 15 k-points, bands at 2 k-points): 4.5 min on 16 vCPUs (AMD EPYC).", "Our DFT code, r²SCAN single point with band energies (26 atoms, 36 k-points, bands at 4 k-points): 11 s on 16 vCPUs (AMD EPYC).", "Our DFT code, r²SCAN DFPT Γ-point phonons, permittivity and Born charges with their ground state (26 atoms, 32 k-points, further k-points of its own for the field's response): 2.5 min on 16 vCPUs (AMD EPYC).", "pydefect, finite-size charge corrections, 21 runs: 2 to 3 s each on 4 vCPUs, summing to 48 s.", "Its runs, timed or not, include those on the perfect crystal, and any on an element, but not those behind its hull of competing phases."]}}